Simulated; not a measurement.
{"formula": "CsAu(NH3)", "space_group": "C2/c", "property": "orbital make-up of the electronic states", "method": {"name": "r²SCAN, with Löwdin's projections of the states", "program": "our DFT code", "known_error": "In our tests on 61 crystals, our DFT code and VASP agreed within 0.05 eV on a centre and 1 point on a share nine times in ten, but another choice of orbitals often changes a share by 10 to 60% of itself, and typically moves a centre by 0.1 eV, or by 0.3 for an early metal's d and 0.7 for a metal's p."}, "notes": ["Our DFT code projects the states on free atoms' orbitals, made orthogonal by Löwdin's method, and our own script averages over energy, so counts and shares are approximate.", "A shell's centre is the mean energy of the middle 80% of its filled states, over all its element's atoms, and its marks are the means around their 10% and 90% points. Its count includes its share of the bonds, so a formally empty shell has one too.", "What a shell has below the lowest energy that is counted, as in the 2s bands of N, O and F, is left out, so its count can be short.", "Energies are from the valence-band top, and states are counted down to −12 eV, or −17 for Cs 5p. A shell may have gaps between its marks, so its centre is a mean and needn't be a level. Weight in a distant band can pull a mark far out, and the centre too.", "The shares of the highest filled and the lowest empty state are means over any states that are degenerate with them. Those within 0.3 eV can differ, since a flatter band nearby can outweigh that state.", "The empty d shell of Cs isn't projected on, so the other atoms' shares take in part of that weight.", "These states are calculated without spin–orbit coupling, which would split Au 5d and Cs 5p.", "The remaining notes are on the crystal's structure and ground state.", "A crystal with this formula and space group has been made, but this one began from another, predicted structure, and needn't have the same arrangement of atoms."], "caution": "Some of these results are doubtful; see the notes after them.", "structure": {"cell": {"a": 7.624, "b": 7.011, "c": 16.614, "beta": 103.01}, "sites": [["Cs", "8f", 0.0731, 0.1244, 0.3949], ["Au", "8f", 0.099, 0.3746, 0.951], ["N", "8f", 0.2233, 0.2686, 0.751], ["H", "8f", 0.1204, 0.2953, 0.7007], ["H", "8f", 0.173, 0.2939, 0.8023], ["H", "8f", 0.2475, 0.1257, 0.7506]], "relaxed_in": "r²SCAN", "starting_structure": "a calculated one from the Alexandria database"}, "values": {"filled_shells": {"Cs 5p": {"electrons_per_atom": 6.0, "centre_eV": -9.38, "lower_mark_eV": -9.7, "upper_mark_eV": -8.7}, "Au 5d": {"electrons_per_atom": 9.9, "centre_eV": -2.95, "lower_mark_eV": -3.6, "upper_mark_eV": -2.3}, "N 2p": {"electrons_per_atom": 4.4, "centre_eV": -6.94, "lower_mark_eV": -9.4, "upper_mark_eV": -3.7}, "H 1s": {"electrons_per_atom": 0.5, "centre_eV": -8.77, "lower_mark_eV": -9.6, "upper_mark_eV": -7.3}}, "shares_within_0.3_eV_of_the_valence_band_top_percent": {"Au 5d": 6, "H 1s": 6, "N 2p": 4, "the rest": 83}, "shares_within_0.3_eV_of_the_conduction_band_bottom_percent": {"H 1s": 4, "N 2p": 2, "Au 5d": 1, "the rest": 94}, "shares_of_the_highest_filled_state_percent": {"H 1s": 9, "Au 5d": 5, "N 2p": 5, "the rest": 82}, "shares_of_the_lowest_empty_state_percent": {"H 1s": 6, "N 2p": 2, "the rest": 91}}, "ground_state": {"method": "r²SCAN", "program": "our DFT code", "energy_above_hull_meV_per_atom": 12, "magnetic_order": "none"}, "notes_on_the_results": {"notes": ["The highest energy at which Cs 5p holds most of the states is −9.14 eV, with no empty range between that and the next filled states.", "The rest of the states lies in shells that aren't named, such as most elements' outer s, or in no orbital, as between the atoms. At the valence-band top and conduction-band bottom it is so large that the named shells are a poor description. Most metals' empty p shells aren't projected on, so their neighbours' counts and shares take in part of that weight.", "The remaining notes are on the crystal's structure and ground state.", "At its size, the gap in r²SCAN is typically 20 to 40% too narrow, by our tests, and can be under half the real one."]}, "run_times": {"this_property": ["Our DFT code, r²SCAN single point with density of states (24 atoms, 5×5×5 k-mesh, 11×11×11 k-mesh for the density of states): 1.8 min on 16 vCPUs (Intel Xeon)."]}}